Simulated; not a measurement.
{"formula": "PbMo2O5(SeO3)2", "space_group": "P-1", "property": "infrared spectrum", "method": {"name": "r²SCAN+rVV10, from the harmonic vibrations at Γ and the Born charges, with the response to a field in r²SCAN", "program": "dft", "known_error": "In our tests of r²SCAN on 200 measured infrared and Raman lines of 41 crystals, half of the frequencies were within 1.6% and nine in ten within 7%, soft ones worst, but no intensity was compared with a measurement."}, "notes": ["By symmetry, the optical modes are 48Ag, seen in Raman spectra alone; and 45Au, seen in infrared spectra alone.", "Only a few kinds of bond are examined in naming a mode's motion, so it may also stretch others.", "The lines are at their harmonic, transverse frequencies. Stability away from Γ wasn't calculated. Intensities are areas, averaged over directions and for a mole of the formula as it's written. A relative one has the largest as 100, and is null where symmetry forbids the line. Only the main shares of the kinetic energy are given.", "The values leave out spin–orbit coupling.", "The remaining notes are on the crystal's structure and ground state.", "The gap in r²SCAN+rVV10 is typically 20 to 30% too narrow, by our tests."], "structure": {"cell": {"a": 7.771, "b": 8.207, "c": 8.835, "alpha": 83.03, "beta": 64.94, "gamma": 66.02}, "sites": [["Pb", "2i", 0.0826, 0.2223, 0.4711], ["Mo", "2i", 0.2259, 0.9652, 0.0466], ["Mo", "2i", 0.2331, 0.3721, 0.8038], ["Se", "2i", 0.2545, 0.5534, 0.1451], ["Se", "2i", 0.2686, 0.767, 0.6843], ["O", "2i", 0.0966, 0.5218, 0.0675], ["O", "2i", 0.105, 0.9036, 0.8692], ["O", "2i", 0.1181, 0.7823, 0.1911], ["O", "2i", 0.1393, 0.6276, 0.7197], ["O", "2i", 0.167, 0.4921, 0.3409], ["O", "2i", 0.1862, 0.889, 0.5458], ["O", "2i", 0.2347, 0.1685, 0.9246], ["O", "2i", 0.2704, 0.0201, 0.2031], ["O", "2i", 0.2879, 0.2798, 0.6161], ["O", "2i", 0.4522, 0.7993, 0.9225], ["O", "2i", 0.4551, 0.3883, 0.7818]], "relaxed_in": "r²SCAN+rVV10", "starting_structure": "a measured one from the Crystallography Open Database"}, "values": {"infrared_active_lines": 45, "strongest_line_cm-1": 677, "its_intensity_km_per_mol": 4116, "total_intensity_km_per_mol": 15978, "highest_polar_longitudinal_frequency_cm-1": 982, "lines": [{"frequency_cm-1": 48, "symmetry": "Ag", "relative_intensity": null, "raman_active": true, "kinetic_energy": "Pb 83%"}, {"frequency_cm-1": 52, "symmetry": "Au", "relative_intensity": 2, "raman_active": false, "kinetic_energy": "Pb 70%"}, {"frequency_cm-1": 57, "symmetry": "Ag", "relative_intensity": null, "raman_active": true, "kinetic_energy": "Pb 93%"}, {"frequency_cm-1": 57, "symmetry": "Au", "relative_intensity": 0, "raman_active": false, "kinetic_energy": "Pb 56%, Mo 18%"}, {"frequency_cm-1": 76, "symmetry": "Ag", "relative_intensity": null, "raman_active": true, "kinetic_energy": "Pb 82%"}, {"frequency_cm-1": 77, "symmetry": "Au", "relative_intensity": 6, "raman_active": false, "kinetic_energy": "Pb 42%, O 23%, Se 18%"}, {"frequency_cm-1": 85, "symmetry": "Au", "relative_intensity": 2, "raman_active": false, "kinetic_energy": "Mo 45%, O 28%, Pb 24%"}, {"frequency_cm-1": 91, "symmetry": "Ag", "relative_intensity": null, "raman_active": true, "kinetic_energy": "Mo 59%, O 35%"}, {"frequency_cm-1": 97, "symmetry": "Ag", "relative_intensity": null, "raman_active": true, "kinetic_energy": "Se 35%, O 35%, Mo 18%"}, {"frequency_cm-1": 102, "symmetry": "Ag", "relative_intensity": null, "raman_active": true, "kinetic_energy": "O 39%, Mo 37%, Se 19%"}, {"frequency_cm-1": 106, "symmetry": "Au", "relative_intensity": 0, "raman_active": false, "kinetic_energy": "O 64%, Mo 27%"}, {"frequency_cm-1": 107, "symmetry": "Ag", "relative_intensity": null, "raman_active": true, "kinetic_energy": "Se 40%, O 30%, Mo 28%"}, {"frequency_cm-1": 115, "symmetry": "Ag", "relative_intensity": null, "raman_active": true, "kinetic_energy": "O 44%, Mo 30%, Se 23%"}, {"frequency_cm-1": 117, "symmetry": "Au", "relative_intensity": 2, "raman_active": false, "kinetic_energy": "O 47%, Se 36%, Mo 17%"}, {"frequency_cm-1": 125, "symmetry": "Ag", "relative_intensity": null, "raman_active": true, "kinetic_energy": "O 37%, Se 37%, Mo 24%"}, {"frequency_cm-1": 127, "symmetry": "Au", "relative_intensity": 0, "raman_active": false, "kinetic_energy": "O 40%, Se 30%, Mo 26%"}, {"frequency_cm-1": 129, "symmetry": "Au", "relative_intensity": 0, "raman_active": false, "kinetic_energy": "O 51%, Se 40%"}, {"frequency_cm-1": 137, "symmetry": "Ag", "relative_intensity": null, "raman_active": true, "kinetic_energy": "O 47%, Se 33%, Mo 18%"}, {"frequency_cm-1": 139, "symmetry": "Au", "relative_intensity": 3, "raman_active": false, "kinetic_energy": "O 53%, Se 40%"}, {"frequency_cm-1": 142, "symmetry": "Ag", "relative_intensity": null, "raman_active": true, "kinetic_energy": "O 53%, Se 25%, Mo 18%"}, {"frequency_cm-1": 145, "symmetry": "Au", "relative_intensity": 0, "raman_active": false, "kinetic_energy": "O 57%, Se 28%"}, {"frequency_cm-1": 146, "symmetry": "Ag", "relative_intensity": null, "raman_active": true, "kinetic_energy": "O 56%, Se 33%"}, {"frequency_cm-1": 157, "symmetry": "Ag", "relative_intensity": null, "raman_active": true, "kinetic_energy": "O 80%"}, {"frequency_cm-1": 163, "symmetry": "Ag", "relative_intensity": null, "raman_active": true, "kinetic_energy": "O 73%, Mo 15%"}, {"frequency_cm-1": 166, "symmetry": "Au", "relative_intensity": 0, "raman_active": false, "kinetic_energy": "O 74%, Se 16%"}, {"frequency_cm-1": 168, "symmetry": "Au", "relative_intensity": 6, "raman_active": false, "kinetic_energy": "O 60%, Se 21%, Mo 18%"}, {"frequency_cm-1": 170, "symmetry": "Ag", "relative_intensity": null, "raman_active": true, "kinetic_energy": "O 78%"}, {"frequency_cm-1": 177, "symmetry": "Ag", "relative_intensity": null, "raman_active": true, "kinetic_energy": "O 66%, Se 28%"}, {"frequency_cm-1": 180, "symmetry": "Au", "relative_intensity": 1, "raman_active": false, "kinetic_energy": "O 91%"}, {"frequency_cm-1": 184, "symmetry": "Au", "relative_intensity": 0, "raman_active": false, "kinetic_energy": "O 65%, Se 24%"}, {"frequency_cm-1": 187, "symmetry": "Ag", "relative_intensity": null, "raman_active": true, "kinetic_energy": "O 57%, Mo 28%"}, {"frequency_cm-1": 193, "symmetry": "Au", "relative_intensity": 3, "raman_active": false, "kinetic_energy": "O 68%, Se 24%"}, {"frequency_cm-1": 195, "symmetry": "Ag", "relative_intensity": null, "raman_active": true, "kinetic_energy": "O 56%, Se 22%, Mo 21%"}, {"frequency_cm-1": 201, "symmetry": "Ag", "relative_intensity": null, "raman_active": true, "kinetic_energy": "O 85%"}, {"frequency_cm-1": 208, "symmetry": "Au", "relative_intensity": 2, "raman_active": false, "kinetic_energy": "O 79%, Mo 17%"}, {"frequency_cm-1": 223, "symmetry": "Au", "relative_intensity": 23, "raman_active": false, "kinetic_energy": "O 73%, Mo 17%"}, {"frequency_cm-1": 224, "symmetry": "Ag", "relative_intensity": null, "raman_active": true, "kinetic_energy": "O 78%"}, {"frequency_cm-1": 246, "symmetry": "Au", "relative_intensity": 13, "raman_active": false, "kinetic_energy": "O 74%, Mo 22%"}, {"frequency_cm-1": 250, "symmetry": "Ag", "relative_intensity": null, "raman_active": true, "kinetic_energy": "O 74%, Mo 16%"}, {"frequency_cm-1": 255, "symmetry": "Ag", "relative_intensity": null, "raman_active": true, "kinetic_energy": "O 81%, Se 16%"}, {"frequency_cm-1": 256, "symmetry": "Au", "relative_intensity": 6, "raman_active": false, "kinetic_energy": "O 77%, Mo 17%"}, {"frequency_cm-1": 263, "symmetry": "Ag", "relative_intensity": null, "raman_active": true, "kinetic_energy": "O 78%"}, {"frequency_cm-1": 265, "symmetry": "Ag", "relative_intensity": null, "raman_active": true, "kinetic_energy": "O 64%, Se 18%, Mo 18%"}, {"frequency_cm-1": 278, "symmetry": "Au", "relative_intensity": 3, "raman_active": false, "kinetic_energy": "O 63%, Se 23%"}, {"frequency_cm-1": 285, "symmetry": "Au", "relative_intensity": 0, "raman_active": false, "kinetic_energy": "O 81%, Mo 17%"}, {"frequency_cm-1": 286, "symmetry": "Ag", "relative_intensity": null, "raman_active": true, "kinetic_energy": "O 69%, Se 20%"}, {"frequency_cm-1": 293, "symmetry": "Au", "relative_intensity": 0, "raman_active": false, "kinetic_energy": "O 74%, Se 18%"}, {"frequency_cm-1": 303, "symmetry": "Au", "relative_intensity": 6, "raman_active": false, "kinetic_energy": "O 85%"}, {"frequency_cm-1": 311, "symmetry": "Ag", "relative_intensity": null, "raman_active": true, "kinetic_energy": "O 75%, Mo 15%"}, {"frequency_cm-1": 323, "symmetry": "Ag", "relative_intensity": null, "raman_active": true, "kinetic_energy": "O 85%"}, {"frequency_cm-1": 325, "symmetry": "Au", "relative_intensity": 10, "raman_active": false, "kinetic_energy": "O 83%"}, {"frequency_cm-1": 331, "symmetry": "Au", "relative_intensity": 2, "raman_active": false, "kinetic_energy": "O 87%"}, {"frequency_cm-1": 343, "symmetry": "Ag", "relative_intensity": null, "raman_active": true, "kinetic_energy": "O 85%"}, {"frequency_cm-1": 350, "symmetry": "Ag", "relative_intensity": null, "raman_active": true, "kinetic_energy": "O 81%"}, {"frequency_cm-1": 359, "symmetry": "Ag", "relative_intensity": null, "raman_active": true, "kinetic_energy": "O 95%"}, {"frequency_cm-1": 361, "symmetry": "Au", "relative_intensity": 0, "raman_active": false, "kinetic_energy": "O 85%"}, {"frequency_cm-1": 372, "symmetry": "Au", "relative_intensity": 0, "raman_active": false, "kinetic_energy": "O 68%, Mo 31%"}, {"frequency_cm-1": 376, "symmetry": "Ag", "relative_intensity": null, "raman_active": true, "kinetic_energy": "O 73%, Mo 20%"}, {"frequency_cm-1": 384, "symmetry": "Ag", "relative_intensity": null, "raman_active": true, "kinetic_energy": "O 72%, Mo 20%"}, {"frequency_cm-1": 386, "symmetry": "Au", "relative_intensity": 1, "raman_active": false, "kinetic_energy": "O 81%, Mo 17%"}, {"frequency_cm-1": 386, "symmetry": "Au", "relative_intensity": 1, "raman_active": false, "kinetic_energy": "O 79%, Mo 18%"}, {"frequency_cm-1": 400, "symmetry": "Ag", "relative_intensity": null, "raman_active": true, "kinetic_energy": "O 79%, Mo 17%"}, {"frequency_cm-1": 402, "symmetry": "Au", "relative_intensity": 0, "raman_active": false, "kinetic_energy": "O 83%"}, {"frequency_cm-1": 455, "symmetry": "Au", "relative_intensity": 2, "raman_active": false, "kinetic_energy": "O 97%"}, {"frequency_cm-1": 463, "symmetry": "Ag", "relative_intensity": null, "raman_active": true, "kinetic_energy": "O 93%"}, {"frequency_cm-1": 466, "symmetry": "Au", "relative_intensity": 4, "raman_active": false, "kinetic_energy": "O 94%"}, {"frequency_cm-1": 470, "symmetry": "Ag", "relative_intensity": null, "raman_active": true, "kinetic_energy": "O 95%"}, {"frequency_cm-1": 518, "symmetry": "Au", "relative_intensity": 8, "raman_active": false, "kinetic_energy": "O 86%"}, {"frequency_cm-1": 522, "symmetry": "Ag", "relative_intensity": null, "raman_active": true, "kinetic_energy": "O 84%"}, {"frequency_cm-1": 535, "symmetry": "Ag", "relative_intensity": null, "raman_active": true, "kinetic_energy": "O 86%"}, {"frequency_cm-1": 552, "symmetry": "Au", "relative_intensity": 9, "raman_active": false, "kinetic_energy": "O 80%"}, {"frequency_cm-1": 572, "symmetry": "Au", "relative_intensity": 56, "raman_active": false, "kinetic_energy": "O 84%, Se 15%", "motion": "stretches Se–O"}, {"frequency_cm-1": 606, "symmetry": "Au", "relative_intensity": 20, "raman_active": false, "kinetic_energy": "O 84%, Se 15%", "motion": "stretches Se–O"}, {"frequency_cm-1": 639, "symmetry": "Ag", "relative_intensity": null, "raman_active": true, "kinetic_energy": "O 88%", "motion": "stretches Se–O"}, {"frequency_cm-1": 644, "symmetry": "Ag", "relative_intensity": null, "raman_active": true, "kinetic_energy": "O 89%", "motion": "stretches Se–O"}, {"frequency_cm-1": 677, "symmetry": "Au", "relative_intensity": 100, "raman_active": false, "kinetic_energy": "O 89%", "motion": "stretches Se–O"}, {"frequency_cm-1": 703, "symmetry": "Ag", "relative_intensity": null, "raman_active": true, "kinetic_energy": "O 87%", "motion": "stretches Se–O"}, {"frequency_cm-1": 713, "symmetry": "Au", "relative_intensity": 2, "raman_active": false, "kinetic_energy": "O 87%", "motion": "stretches Se–O"}, {"frequency_cm-1": 738, "symmetry": "Ag", "relative_intensity": null, "raman_active": true, "kinetic_energy": "O 89%", "motion": "stretches Se–O"}, {"frequency_cm-1": 799, "symmetry": "Au", "relative_intensity": 16, "raman_active": false, "kinetic_energy": "O 87%", "motion": "stretches Mo–O"}, {"frequency_cm-1": 800, "symmetry": "Ag", "relative_intensity": null, "raman_active": true, "kinetic_energy": "O 89%", "motion": "stretches Mo–O"}, {"frequency_cm-1": 826, "symmetry": "Au", "relative_intensity": 10, "raman_active": false, "kinetic_energy": "O 88%", "motion": "stretches Se–O"}, {"frequency_cm-1": 836, "symmetry": "Ag", "relative_intensity": null, "raman_active": true, "kinetic_energy": "O 87%", "motion": "stretches Se–O"}, {"frequency_cm-1": 844, "symmetry": "Au", "relative_intensity": 6, "raman_active": false, "kinetic_energy": "O 88%", "motion": "stretches Se–O"}, {"frequency_cm-1": 853, "symmetry": "Ag", "relative_intensity": null, "raman_active": true, "kinetic_energy": "O 87%", "motion": "stretches Se–O"}, {"frequency_cm-1": 890, "symmetry": "Ag", "relative_intensity": null, "raman_active": true, "kinetic_energy": "O 82%, Mo 18%", "motion": "stretches Mo–O"}, {"frequency_cm-1": 899, "symmetry": "Au", "relative_intensity": 32, "raman_active": false, "kinetic_energy": "O 81%, Mo 19%", "motion": "stretches Mo–O"}, {"frequency_cm-1": 915, "symmetry": "Ag", "relative_intensity": null, "raman_active": true, "kinetic_energy": "O 82%, Mo 15%", "motion": "stretches Mo–O"}, {"frequency_cm-1": 925, "symmetry": "Au", "relative_intensity": 15, "raman_active": false, "kinetic_energy": "O 81%, Mo 19%", "motion": "stretches Mo–O"}, {"frequency_cm-1": 946, "symmetry": "Au", "relative_intensity": 9, "raman_active": false, "kinetic_energy": "O 91%", "motion": "stretches Mo–O"}, {"frequency_cm-1": 964, "symmetry": "Ag", "relative_intensity": null, "raman_active": true, "kinetic_energy": "O 90%", "motion": "stretches Mo–O"}, {"frequency_cm-1": 964, "symmetry": "Au", "relative_intensity": 4, "raman_active": false, "kinetic_energy": "O 94%", "motion": "stretches Mo–O"}, {"frequency_cm-1": 980, "symmetry": "Ag", "relative_intensity": null, "raman_active": true, "kinetic_energy": "O 93%", "motion": "stretches Mo–O"}]}, "ground_state": {"method": "r²SCAN+rVV10", "program": "dft", "energy_above_hull_meV_per_atom": 3, "magnetic_order": "none"}, "notes_on_the_results": {"notes": ["The Born charges, as means over directions and each element's atoms, are 3.66 for Pb, 5.79 for Mo, 3.19 for Se and −1.97 for O. A line's dipole needn't follow from the mean Born charges, since their principal values run from 2.23 to 4.94 for Pb, from 3.89 to 8.34 for Mo, from 1.42 to 4.44 for Se and from −7.43 to −0.56 for O."]}, "run_times": {"this_property": ["r²SCAN+rVV10 finite-difference Γ-point phonons with their ground state (32 atoms, 36 k-points): 33 min on 16 vCPUs (Intel Xeon).", "r²SCAN DFPT permittivity and Born charges with their ground state (32 atoms, 36 k-points, further k-points of its own for the field's response): 67 s on 16 vCPUs (Intel Xeon).", "Together these used 9.1 vCPU-hours."]}}